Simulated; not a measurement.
{"formula": "Sr3Fe2O6", "space_group": "I4/mmm", "property": "surface energy and band edges", "of": {"face": "(1 0 3)", "terminations": ["2 O, with Fe at 0.19 Å and Sr at 0.84 Å beneath it as cut", "O, with Sr at 1.24 Å beneath it as cut"]}, "method": {"name": "r²SCAN+U (U = 2.5 eV on Fe) on a slab", "program": "dft", "known_error": "Magnets with a gap are untested, and on ten faces of other crystals ionisation energies were on average 0.8 eV too low in r²SCAN and 0.4 eV off in HSE06, and up to 1.7 and 1.1 too low. No slab in those tests had a U."}, "notes": ["The slab was started in the crystal's magnetic order, and no other was tried at the face.", "The band edges are the crystal's own, and leave out the face's states in the gap, which either side may hold.", "The moments are sizes, for each element's outermost atoms, however deep those lie. Each is within a sphere whose radius is about 0.4 of its atom's shortest bond, so a change in that bond at the face changes the value by that alone.", "The cut isn't flat, but goes round some atoms.", "The cut breaks 22.1 Sr–O (2.58 to 2.78 Å) and 6.6 Fe–O (1.89 to 1.98 Å) bonds per nm², for the two new faces together.", "The slab's two sides differ, so its energy and stress are their means, and any pair of numbers is in the order of the terminations.", "With a U, the d or f electrons at a face may have several states, and no other was sought.", "The slab is bare and stoichiometric. A learned potential (PET-OMat) chose its cut and starting positions, from which r²SCAN+U relaxed it, with its middle held. A reconstruction may have been missed.", "The remaining notes are on the crystal's structure and ground state.", "In our tests on oxides, the gap in r²SCAN with a U missed measured ones by 0.5 eV on average, and was about as often too wide as too narrow.", "r²SCAN+U can choose the wrong magnetic order, or give one to a crystal that really has none."], "caution": "Some of these results are doubtful; see the notes after them.", "structure": {"cell": {"a": 3.899, "c": 20.017}, "sites": [["Sr", "2a", 0, 0, 0], ["Sr", "4e", 0, 0, 0.1805], ["Fe", "4e", 0, 0, 0.3977], ["O", "4e", 0, 0, 0.3033], ["O", "8g", 0, 0.5, 0.0843]], "relaxed_in": "r²SCAN+U (U = 2.5 eV on Fe)", "starting_structure": "a calculated one from the Materials Project", "slab": {"atoms": 132, "thickness_A": 20.2, "surface_cell": {"a": 7.8, "b": 11.75, "gamma": 80.5}}}, "values": {"mean_surface_energy_J_per_m2": 1.1, "ionisation_energy_eV": [4.8, 5.18], "electron_affinity_eV": [2.49, 2.87], "filled_surface_states_above_valence_top_eV": 0.78, "mean_tensile_surface_stress_averaged_over_directions_N_per_m": 1.3, "outer_atoms_move_out_from_slab_middle_A": [{"O": {"least": -2.1, "greatest": 0.11}}, {"O": -0.64}], "moment_within_spheres_of_topmost_atoms_μB": [{"Fe": 3.65}, {"Fe": 3.63}], "their_moment_within_spheres_in_the_crystal_μB": [{"Fe": 3.73}, {"Fe": 3.73}]}, "ground_state": {"method": "r²SCAN+U", "program": "dft", "energy_above_hull_meV_per_atom": 0, "magnetic_order": "antiferromagnetic"}, "notes_on_the_results": {"notes": ["Relaxing moves O atoms by up to 2.1 Å, so the values are of a face that has rearranged, and may no longer end as it was cut.", "A calculation of the band edges in HSE06 failed.", "Another cut of this face gives 1.18 J/m².", "The remaining notes are on the crystal's structure and ground state.", "Learned potentials relaxed some other structures of this formula and put them higher, and DFT didn't calculate them, so one may still be lower."]}, "run_times": {"this_property": ["The learned potential PET-OMat, first guess at the structure, which DFT may not use (22 atoms): 11 s on 4 vCPUs (AMD EPYC).", "The learned potential PET-OMat, screening and relaxations of candidate slabs, 4 runs: from 87 s (at most 96 atoms, 1 face) to 5.9 min (at most 200 atoms, 4 faces) on 16 vCPUs (AMD EPYC), summing to 14 min.", "r²SCAN+U relaxation in a fixed cell, 8 runs (spin-polarised, cell with vacuum): from 16 s (44 atoms, 9 k-points, 4 steps) to 9.5 min (132 atoms, 6 k-points, 9 steps) on 16 vCPUs (AMD EPYC), summing to 22 min.", "r²SCAN+U single point, 14 runs (spin-polarised): from 18 s (44 atoms, 9 k-points, cell with vacuum) to 7.0 min (132 atoms, 6 k-points, cell with vacuum) on 16 vCPUs (AMD EPYC), summing to 25 min.", "r²SCAN+U single point, 3 runs (22 atoms, spin-polarised): from 25 s (42 k-points) to 34 s (48 k-points) on 4 vCPUs (AMD EPYC), summing to 90 s.", "r²SCAN+U single point (132 atoms, 35 k-points, spin-polarised, cell with vacuum): 94 min on 32 vCPUs (Intel Xeon).", "r²SCAN+U single point with band energies, 4 runs (spin-polarised, cell with vacuum): from 2.0 min (66 atoms, 16 k-points, bands at 28 k-points) to 11 min (132 atoms, 6 k-points, bands at 17 k-points) on 16 vCPUs (AMD EPYC), summing to 22 min.", "r²SCAN+U single point with band energies (22 atoms, 20 k-points, bands at 1 k-point, spin-polarised): 18 s on 4 vCPUs (AMD EPYC).", "HSE06 single point with band energies (22 atoms, 20 k-points, bands at 6 k-points, spin-polarised): 69 s on 16 vCPUs (Intel Xeon).", "HSE06 single point (44 atoms, 9 k-points, spin-polarised, cell with vacuum): 34 min on 16 vCPUs (AMD EPYC).", "HSE06 single point (66 atoms, 4 k-points, spin-polarised, cell with vacuum): 74 min on 32 vCPUs (AMD EPYC).", "HSE06 single point, unfinished, 2 runs (88 atoms, 4 k-points, spin-polarised, cell with vacuum): 5.0 h each on 32 vCPUs (AMD EPYC).", "Together these used 442 vCPU-hours.", "These runs were for 4 cuts of its faces together."]}}